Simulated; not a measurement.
{"material": "amorphous C₆₄Si₁₉B₁₇ at 2.982 g/cm³", "family": "covalent amorphous films", "design": {"base": "C", "second": "B", "second_percent": 17, "third": "Si", "third_percent": 19, "fourth": null, "fourth_percent": 0, "packing": 105}, "nominal_atomic_percent": {"B": 17.0, "C": 64.0, "Si": 19.0}, "method": "One cell of this glass, which learned potentials quenched from the melt and DFT then relaxed. One cell's values scatter about the glass's. Springs hindered gas molecules from forming while it was hot, and where there is Si they also hinder any O from bonding to C or H. The density is an input. So fast a quench leaves far more dangling bonds than a real film has, and the composition may really crystallise or unmix. VASP then calculated the cells in r²SCAN+rVV10 at one k-point, without spin. A cell counts as relaxed if no force is over 0.15 eV/Å. A learned potential proposes how the ions follow a strain or a field, and directions in which it slides are pinned. That can leave one cell's modulus a fifth too high. The moduli are Voigt's averages, an upper bound. Neighbours are counted within 0.4 Å of the sum of their covalent radii but not across four-membered rings, and their means are over the atoms other than hydrogen. The mean bond length averages each kind of bond's median, and leaves out bonds to hydrogen. The formation energy is from the elements' crystals and molecules, whose runs had their own cutoff and k-meshes, with no correction. The electrons' responses are plain r²SCAN's. The spectrum is of independent electrons on a finer mesh, with the empty bands raised by HSE06's shift. The index is at 633 nm, from ε∞ in a finite field, with that spectrum's dispersion. A defect's absorption can pull a cell's index below √ε∞.", "check_against_measurements": {"summary": "Against measurements on deposited films, at their measured densities, this method's mean error, and its root-mean-square error in a change, were: Young's modulus 15% high and 31% (9 cases, and 4 with no value); index 31% high and 76% (10 cases, and 7 with no value); dielectric constant κ 4% low and 23% (13 cases, and 1 with no value). Over amorphous materials of all sorts, they were 1% high and 2% for 50 bond lengths, and 1% high and 13% for 53 coordination numbers. The index did no better than predicting no change. No formation energy or thermal conductivity was compared.", "properties": {"Young's modulus": {"bar": "missed, with an error in a change of 31%, against a bar of 22% and 143% for predicting no change", "least_change_taken_as_resolved": "37%"}, "dielectric constant κ": {"bar": "missed, with an error in a change of 23%, against a bar of 15% and 40% for predicting no change", "least_change_taken_as_resolved": "27%"}, "mean bond length": {"bar": "missed, with an error in a change of 2.7% among films, against a bar of 2% and 22% for predicting no change", "least_change_taken_as_resolved": "4%"}, "mean coordination number": {"bar": "missed, with an error in a change of 13% (15% among films), against a bar of 10% and 69% for predicting no change", "least_change_taken_as_resolved": "17%"}}, "failed": {"refractive index": "an error in a change of 76%, against a bar of 3.5% and 18% for predicting no change"}}, "atoms_in_the_cell": {"B": 18, "C": 65, "Si": 19}, "density_g_per_cm3": 2.982, "youngs_modulus_gpa": 388.818, "mean_coordination": 3.882, "mean_bond_length_angstrom": 1.705, "formation_energy_ev_per_atom": 0.447, "pressure_gpa": 7.895, "bulk_modulus_gpa": 251.101, "shear_modulus_gpa": 156.538, "hse06_gap_between_levels_at_gamma_ev": 0.493, "failures": ["It gave no response to a field. Its gap in r²SCAN is under 0.25 eV, which is too narrow for a finite field."], "structure_from_the_learned_potential": {"cubic_cell_side_angstrom": 9.436, "positions_angstrom": {"B": [[1.239, 9.035, 7.381], [3.748, 6.993, 1.891], [4.428, 8.265, 5.455], [9.416, 1.067, 6.301], [1.864, 5.108, 7.253], [2.637, 8.562, 0.054], [5.507, 5.337, 7.569], [5.914, 0.843, 9.132], [7.184, 2.876, 0.888], [5.681, 3.32, 6.112], [0.152, 4.334, 8.873], [0.839, 3.487, 3.834], [8.832, 2.48, 0.644], [2.995, 6.916, 8.877], [8.506, 5.483, 4.204], [2.437, 6.539, 6.714], [1.411, 8.493, 1.336], [0.428, 7.909, 5.454]], "C": [[6.932, 7.937, 0.411], [1.608, 3.522, 9.156], [4.417, 8.277, 7.007], [2.323, 0.238, 8.348], [2.794, 1.546, 5.529], [8.388, 5.652, 1.384], [3.351, 5.941, 0.661], [7.394, 4.612, 3.325], [2.977, 5.317, 3.864], [6.878, 4.158, 0.04], [8.183, 6.906, 3.651], [4.934, 1.653, 8.178], [0.836, 0.538, 1.536], [8.28, 4.464, 2.236], [5.737, 4.118, 8.487], [8.743, 3.154, 1.972], [0.242, 5.577, 0.521], [8.017, 3.785, 5.947], [0.08, 8.075, 7.957], [0.933, 9.347, 5.887], [5.976, 2.303, 4.872], [2.665, 4.071, 8.193], [2.876, 4.221, 2.783], [2.345, 2.944, 3.443], [7.665, 8.093, 1.628], [9.028, 8.032, 4.104], [5.786, 8.099, 7.73], [7.856, 5.273, 5.765], [9.35, 3.65, 6.464], [2.702, 3.691, 6.785], [5.653, 2.882, 7.621], [2.006, 2.532, 6.316], [1.839, 0.49, 4.789], [6.472, 8.904, 8.858], [5.358, 4.939, 6.05], [2.511, 8.873, 3.885], [6.64, 6.669, 9.407], [5.655, 8.806, 4.687], [3.682, 6.598, 3.518], [9.047, 2.579, 3.363], [7.012, 5.489, 0.697], [5.943, 6.651, 8.193], [3.462, 2.569, 4.534], [0.319, 4.85, 7.14], [8.165, 6.916, 2.188], [7.528, 9.254, 2.474], [3.141, 8.433, 1.531], [1.623, 5.901, 4.215], [3.189, 7.682, 4.6], [8.845, 5.863, 6.681], [3.468, 7.282, 7.485], [8.877, 7.306, 6.797], [4.792, 2.195, 3.881], [3.313, 9.424, 2.673], [9.329, 1.065, 0.369], [0.552, 4.948, 4.125], [8.145, 3.395, 8.936], [5.046, 6.681, 2.877], [6.455, 0.718, 2.196], [0.63, 2.436, 6.382], [1.898, 6.986, 5.278], [7.949, 0.951, 6.823], [8.283, 9.323, 3.775], [6.22, 1.597, 1.034], [6.444, 5.926, 5.519]], "Si": [[1.547, 1.668, 9.23], [5.026, 0.443, 3.265], [1.908, 4.793, 1.202], [7.532, 3.104, 4.302], [2.552, 1.546, 2.065], [6.331, 7.147, 4.075], [8.377, 0.042, 8.458], [7.492, 2.643, 7.384], [0.881, 7.227, 9.377], [4.57, 3.486, 2.393], [1.226, 7.644, 3.142], [5.958, 5.225, 2.316], [3.677, 4.358, 5.396], [0.325, 0.954, 3.428], [4.325, 2.13, 0.563], [6.97, 0.586, 5.2], [4.078, 4.471, 9.265], [3.692, 0.666, 7.178], [7.025, 7.249, 6.706]]}}, "structure_relaxed_by_dft": {"cubic_cell_side_angstrom": 9.436, "positions_angstrom": {"B": [[1.23, 9.051, 7.381], [3.716, 6.974, 1.933], [4.401, 8.252, 5.479], [9.411, 1.068, 6.273], [1.9, 5.084, 7.257], [2.613, 8.548, 0.04], [5.554, 5.336, 7.545], [5.9, 0.831, 9.124], [7.104, 2.849, 0.886], [5.672, 3.322, 6.101], [0.16, 4.326, 8.86], [0.839, 3.487, 3.785], [8.786, 2.473, 0.675], [3.147, 6.962, 8.96], [8.485, 5.476, 4.179], [2.431, 6.529, 6.68], [1.43, 8.496, 1.34], [0.408, 7.905, 5.466]], "C": [[6.97, 7.934, 0.396], [1.587, 3.523, 9.165], [4.422, 8.241, 7.025], [2.308, 0.244, 8.345], [2.777, 1.546, 5.51], [8.408, 5.663, 1.377], [3.349, 5.936, 0.686], [7.36, 4.605, 3.308], [2.953, 5.329, 3.883], [6.894, 4.141, 0.042], [8.17, 6.9, 3.632], [4.948, 1.647, 8.153], [0.843, 0.532, 1.54], [8.352, 4.502, 2.278], [5.754, 4.125, 8.476], [8.77, 3.158, 1.996], [0.234, 5.583, 0.498], [8.033, 3.79, 5.939], [0.071, 8.092, 7.952], [0.937, 9.347, 5.877], [5.964, 2.308, 4.885], [2.665, 4.056, 8.226], [2.867, 4.245, 2.792], [2.334, 2.949, 3.44], [7.736, 8.135, 1.583], [9.047, 8.03, 4.076], [5.778, 8.09, 7.747], [7.856, 5.28, 5.786], [9.366, 3.662, 6.43], [2.719, 3.663, 6.811], [5.66, 2.88, 7.6], [2.003, 2.514, 6.332], [1.846, 0.501, 4.781], [6.426, 8.89, 8.868], [5.378, 4.926, 6.035], [2.529, 8.877, 3.889], [6.69, 6.653, 9.38], [5.626, 8.801, 4.733], [3.657, 6.604, 3.532], [9.045, 2.569, 3.355], [7.042, 5.481, 0.69], [5.968, 6.652, 8.179], [3.438, 2.58, 4.547], [0.342, 4.851, 7.122], [8.193, 6.942, 2.175], [7.544, 9.261, 2.476], [3.137, 8.4, 1.549], [1.596, 5.909, 4.198], [3.186, 7.692, 4.624], [8.853, 5.866, 6.673], [3.469, 7.24, 7.516], [8.884, 7.313, 6.78], [4.782, 2.196, 3.913], [3.347, 9.416, 2.668], [9.294, 1.058, 0.394], [0.517, 4.953, 4.062], [8.178, 3.411, 8.933], [5.028, 6.681, 2.862], [6.479, 0.718, 2.235], [0.63, 2.435, 6.355], [1.852, 6.984, 5.29], [7.968, 0.947, 6.835], [8.279, 9.307, 3.777], [6.195, 1.55, 1.028], [6.462, 5.929, 5.529]], "Si": [[1.535, 1.651, 9.263], [5.038, 0.459, 3.308], [1.889, 4.816, 1.214], [7.522, 3.089, 4.293], [2.567, 1.549, 2.056], [6.289, 7.147, 4.072], [8.343, 0.051, 8.478], [7.508, 2.644, 7.385], [0.809, 7.264, 9.411], [4.544, 3.488, 2.401], [1.247, 7.648, 3.139], [5.935, 5.23, 2.286], [3.668, 4.359, 5.404], [0.331, 0.943, 3.409], [4.334, 2.131, 0.542], [6.969, 0.552, 5.233], [4.106, 4.475, 9.271], [3.695, 0.664, 7.175], [7.015, 7.378, 6.62]]}}, "run_times": ["melt and quenches on learned NEPs in LAMMPS, and an anneal on PET-MAD-S 1.6, 6 runs (98 to 102 atoms): 2,863 to 3,834 s each on 4 vCPUs (Intel Xeon).", "r²SCAN+rVV10 relaxation in VASP, 6 runs (98 to 102 atoms): 306 to 780 s each on 16 vCPUs (AMD EPYC, Intel Xeon).", "r²SCAN response to a field in VASP, with no result, 2 runs: 50 to 2,798 s each on 16 vCPUs (AMD EPYC).", "r²SCAN+rVV10 elastic constants in VASP, 5 runs (98 to 102 atoms): 463 to 886 s each on 16 vCPUs (AMD EPYC, Intel Xeon).", "HSE06 levels in VASP, 4 runs (98 to 102 atoms): 52 to 75 s each on 16 vCPUs (AMD EPYC, Intel Xeon).", "r²SCAN optical spectrum in VASP, 4 runs (98 to 102 atoms): 160 to 261 s each on 16 vCPUs (AMD EPYC, Intel Xeon).", "r²SCAN response to a field in VASP, 2 runs (98 to 102 atoms): 540 to 1,713 s each on 16 vCPUs (AMD EPYC, Intel Xeon).", "r²SCAN+rVV10 force constants in VASP, 2 runs (98 to 102 atoms): 453 to 689 s each on 16 vCPUs (Intel Xeon).", "r²SCAN+rVV10 elastic constants in VASP, with no result: 178 s on 16 vCPUs (Intel Xeon)."]}